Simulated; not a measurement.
{"formula": "C15H17N5O2", "space_group": "P-1", "property": "refractive index and optical absorption", "method": {"name": "r²SCAN+rVV10 by independent particles, moved to HSE06's gap, without excitons, local fields, phonons or spin–orbit coupling", "program": "dft", "known_error": "In our tests on three crystals of molecules or rare-gas atoms the refractive index was 6 to 9% too high, partly because their relaxed cells are denser than the measured ones."}, "notes": ["Local fields, which are strong in a molecule or a molecular ion, would lower the index most along its bonds, and can halve the birefringence, though they hardly changed a carbonate's.", "The onsets rest on HSE06's gap, which is too narrow in such crystals, and leave out excitons, which lower a real edge and so take back much of that error, or reverse it. In our two tests, that gap lay 0.3 and 0.4 eV above the measured edge of absorption.", "Coordinates of k are in the reciprocal axes of the conventional cell.", "The remaining notes are on the crystal's structure and ground state.", "In a crystal of molecules, the gap in r²SCAN+rVV10 was typically 35 to 45% narrower than by G₀W₀ in our tests."], "structure": {"cell": {"a": 6.82, "b": 8.642, "c": 12.656, "alpha": 103.23, "beta": 101.88, "gamma": 92.96}, "sites": [["C", "2i", -0.0165, 0.2076, 0.0657], ["C", "2i", 0.0464, 0.8723, 0.7602], ["C", "2i", 0.0753, 0.1516, 0.1568], ["C", "2i", 0.0885, 0.2266, 0.9856], ["C", "2i", 0.174, 0.1636, 0.4309], ["C", "2i", 0.2423, 0.0536, 0.4902], ["C", "2i", 0.2739, 0.1162, 0.1677], ["C", "2i", 0.2927, 0.635, 0.5426], ["C", "2i", 0.2874, 0.1911, -0.0032], ["C", "2i", 0.3084, 0.3732, 0.5676], ["C", "2i", 0.3343, 0.4537, 0.8183], ["C", "2i", 0.3465, 0.1086, 0.6042], ["C", "2i", 0.3178, 0.5685, 0.2264], ["C", "2i", 0.3793, 0.1364, 0.0879], ["C", "2i", 0.4718, 0.3497, 0.7585], ["H", "2i", 0.0145, 0.2666, 0.9137], ["H", "2i", 0.1045, 0.7608, 0.7255], ["H", "2i", 0.172, 0.7653, 0.9436], ["H", "2i", 0.1752, 0.9617, 0.7995], ["H", "2i", 0.1296, 0.6322, 0.5274], ["H", "2i", 0.1813, 0.394, 0.7972], ["H", "2i", 0.2252, 0.6503, 0.2682], ["H", "2i", 0.2478, 0.5333, 0.1375], ["H", "2i", 0.3307, 0.5697, 0.7984], ["H", "2i", 0.3475, 0.071, 0.2371], ["H", "2i", 0.3361, 0.599, 0.4634], ["H", "2i", 0.3648, 0.7523, 0.5902], ["H", "2i", 0.3206, 0.4608, 0.2573], ["H", "2i", 0.3697, 0.2049, 0.9342], ["H", "2i", 0.3917, 0.4741, 0.908], ["H", "2i", 0.4872, 0.2435, 0.7909], ["H", "2i", 0.4665, 0.8929, 0.9033], ["O", "2i", 0.3594, 0.5271, 0.612], ["O", "2i", 0.4039, 0.0263, 0.6691], ["N", "2i", 0.0652, 0.0746, 0.3326], ["N", "2i", 0.0696, 0.916, 0.3309], ["N", "2i", 0.1754, 0.9036, 0.4258], ["N", "2i", 0.2067, 0.3235, 0.4642], ["N", "2i", 0.3743, 0.2788, 0.6389]], "relaxed_in": "r²SCAN+rVV10", "starting_structure": "a measured one from the Crystallography Open Database"}, "values": {"refractive_index_at_long_wavelengths": 1.72, "electronic_permittivity": 2.97, "refractive_index_at_589_nm": 1.76, "refractive_index_at_589_nm_by_polarisation": {"at 18° from a": 1.66, "nearly perpendicular to the ac plane": 1.74, "at 31° from c": 1.88}, "birefringence_at_long_wavelengths": 0.201, "birefringence_at_589_nm": 0.223, "abbe_number": 27, "onset_of_direct_absorption_at_1_per_μm_eV": 4.65, "onset_above_band_gap_eV": 0.02, "onset_of_direct_absorption_at_10_per_μm_eV": 4.8, "direct_absorption_at_589_nm_per_μm": 0, "efficiency_of_an_ideal_solar_cell_0.5_μm_thick_by_direct_absorption_percent": 0.0}, "ground_state": {"method": "r²SCAN+rVV10", "program": "dft", "energy_above_hull_meV_per_atom": 220, "magnetic_order": "none"}, "notes_on_the_results": {"notes": ["Every transition is moved up by 0.88 eV, which makes the least direct gap 4.64 eV, as in HSE06. That is also its band gap.", "The transition across r²SCAN+rVV10's least direct gap, at the zone-boundary point k = (0.5, −0.5, 0), is forbidden or nearly so: its Kane energy 2|p|²/m is under 0.01 eV. The first transition at that point whose mean Kane energy is 1 eV or more lies 0.27 eV higher.", "Some polarisation reaches 1 per μm at 4.64 eV, and at 5.27 eV all of them do, a spread of 0.63 eV. The first polarisation lies at 38° from c and the last at 43° from a, 86° apart.", "Up to 12 eV, the mean ε₂, smoothed by 0.1 eV, has peaks of 2.3 at 5.0 eV, 4.9 at 6.2 eV and 1.4 at 8.0 eV.", "The remaining notes are on the crystal's structure and ground state.", "Its volume ends 8% smaller than in the measured structure from which it began. The calculation leaves out thermal and zero-point expansion."]}, "run_times": {"this_property": ["HSE06 single point with band energies (78 atoms, 12 k-points, bands at 7 k-points): 57 s on 32 vCPUs (Intel Xeon).", "r²SCAN+rVV10 single point with independent-particle optics (78 atoms, 24 k-points, 292 bands, k·p interpolation between the k-points): 50 s on 16 vCPUs (AMD EPYC).", "r²SCAN+rVV10 single point with independent-particle optics (78 atoms, 24 k-points, 1 k-point for the optics, 114 empty bands): 63 s on 16 vCPUs (Intel Xeon).", "Together these used 61 vCPU-minutes."]}}